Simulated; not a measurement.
{"formula": "LaCoB5O10", "space_group": "P2_1/c", "property": "Bader charges", "method": {"name": "r²SCAN+U (U = 2.3 eV on Co), with Bader's analysis of the density", "program": "our DFT code", "known_error": "In our tests on over 100 crystals, our DFT code's and VASP's mean charges of an element differed by 0.01 e in the median, and by about 0.3 e at most, in perchlorates, where our DFT code's match a calculation with all the electrons."}, "notes": ["Sites are numbered by element in the order of the structure's list, and are given only where an element's atoms differ by 0.05 e or more.", "A Bader charge is not an oxidation state: in a salt it's usually smaller, and in an alloy it also counts how the atoms share the space.", "Our own script averages the atoms' charges, and gives any maximum of the density on a bond between two like atoms of a non-metal or metalloid to those atoms.", "The remaining notes are on the crystal's structure and ground state.", "In our tests on oxides, the gap in r²SCAN with a U missed measured ones by 0.5 eV on average, and was about as often too wide as too narrow.", "r²SCAN+U can choose the wrong magnetic order, or give one to a crystal that really has none."], "caution": "The crystal's structure or ground state is in some doubt; see the notes after the results.", "structure": {"cell": {"a": 8.801, "b": 7.631, "c": 12.674, "beta": 131.47}, "sites": [["La", "4e", 0.054, 0.1856, 0.2352], ["Co", "4e", 0.478, 0.5886, 0.8759], ["B", "4e", 0.0962, 0.6723, 0.6103], ["B", "4e", 0.1585, 0.5931, 0.0079], ["B", "4e", 0.2675, 0.0351, 0.0518], ["B", "4e", 0.3581, 0.583, 0.2677], ["B", "4e", 0.4896, 0.183, 0.9161], ["O", "4e", 0.032, 0.7195, 0.9924], ["O", "4e", 0.0836, 0.1085, 0.9145], ["O", "4e", 0.1202, 0.5387, 0.8913], ["O", "4e", 0.2193, 0.7222, 0.2418], ["O", "4e", 0.2268, 0.521, 0.6428], ["O", "4e", 0.3223, 0.535, 0.1392], ["O", "4e", 0.3171, 0.6251, 0.5098], ["O", "4e", 0.3278, 0.0786, 0.8149], ["O", "4e", 0.4383, 0.1538, 0.1274], ["O", "4e", 0.4404, 0.1552, 0.4336]], "relaxed_in": "r²SCAN+U (U = 2.3 eV on Co)", "starting_structure": "a measured one from the Crystallography Open Database"}, "values": {"mean_charges_e": {"La": 2.28, "Co": 1.46, "B": 2.43, "O": -1.59}, "charges_of_unlike_sites_e": {"O1": -1.62, "O2": -1.59, "O3": -1.54, "O4": -1.58, "O5": -1.6, "O6": -1.61, "O7": -1.62, "O8": -1.62, "O9": -1.6, "O10": -1.52}, "mean_basin_volumes_Å3": {"La": 17.3, "Co": 10.0, "B": 1.3, "O": 12.6}}, "ground_state": {"method": "r²SCAN+U", "program": "our DFT code", "energy_above_hull_meV_per_atom": 0, "magnetic_order": "ferromagnetic", "kind_of_order_is_decided_in_this_method": false}, "notes_on_the_results": {"notes": ["The remaining notes are on the crystal's structure and ground state.", "The magnetic order is undecided, since the lowest states are too close to rank with confidence."]}, "run_times": {"this_property": ["Our DFT code, r²SCAN+U single point with Bader charges (68 atoms, 75 k-points, spin-polarised): 4.0 min on 16 vCPUs (AMD EPYC)."]}}